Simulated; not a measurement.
{"title": "an adsorbed Re atom taking F from the terrace, and leaving as ReF, on Re(0001) with 1 F on the cell's terrace", "sort": "a metal adatom's uptake of a ligand, and its desorption", "process": "chemical etching, by neutral molecules or atoms in a vacuum, with no ions, light or solvent", "equation": "*Re + *F → ReF(g)", "notation": "A star marks an atom or group that is bound to the metal, and (g) one molecule in the gas. The adatom is written with every ligand that touches it, whether or not that also touches the terrace.", "surface": "Re(0001), with one Re adatom as *Re, and 1 further F on the terrace in each cell (1.0 per nm²). A learned potential relaxed 240 arrangements, and DFT 3 of the lowest that have just those ligands on the adatom, a further F near it and a whole terrace. The lowest that kept those ligands and the terrace in DFT is used, and another form may be lower.", "series": [{"series": "A metal's adatom takes a ligand from the terrace and desorbs (the element that it takes: F; the atoms of that element that it already has: 0; its other ligands, which are O atoms: 0; the atoms of that element on the cell's terrace: 1)", "what_changes": "the metal and its face", "here": "Re on Re(0001)"}, {"series": "A metal's adatom takes a ligand from the terrace and desorbs (the metal and its face: Re on Re(0001); the atoms of that element that it already has: 0; its other ligands, which are O atoms: 0; the atoms of that element on the cell's terrace: 1)", "what_changes": "the element that it takes", "here": "F"}, {"series": "A metal's adatom takes a ligand from the terrace and desorbs (the metal and its face: Re on Re(0001); the element that it takes: F; its other ligands, which are O atoms: 0; the atoms of that element on the cell's terrace: 1)", "what_changes": "the atoms of that element that it already has", "here": 0}, {"series": "A metal's adatom takes a ligand from the terrace and desorbs (the metal and its face: Re on Re(0001); the element that it takes: F; the atoms of that element that it already has: 0; the atoms of that element on the cell's terrace: 1)", "what_changes": "its other ligands, which are O atoms", "here": 0}], "method": {"slab": "The slab was cut from the bulk crystal, with 4 atomic layers. The lowest 2 are held at the bulk's places. For this record DFT relaxed all but the 32 held atoms of the slab's 66 (Re₆₅F), in a periodic cell of 11.01 by 11.01 Å at 120° (1.05 nm²) that is 22.5 Å high.", "dft": "Plane-wave PAW DFT, with a cutoff of 570 eV (around which the plane waves fade out), a 3×3 mesh of k-points centred on Γ, Gaussian smearing of 0.2 eV and a dipole correction. Each gas is one molecule in a box, at the same cutoff. Structures were converged on r²SCAN+rVV10's own forces, to 0.03 eV/Å unless a doubt says otherwise, by our optimiser, in which a learned potential only chooses the next point. Each energy is then a single point with a search for lower electronic states, magnetic ones included. The values in rev-vdW-DF2 and RPBE are such single points on r²SCAN+rVV10's structures, and not those methods' own minima or saddles. RPBE has no dispersion term, so can put a state that dispersion binds, as it does a large adsorbed molecule, far too high.", "search": "Paths were searched with the potential PET-MAD (PET-MAD-S 1.6, learned from r²SCAN without spin), with D3(BJ) added. From 2 choices of reacting atoms it relaxed 96 poses with the bonds half made, tried to climb from 4 of them to saddles, and drove the bonds from 10 other starts, and found 8 paths, repeats included. The choices were of these sorts: with F pulled along the terrace; with F pulled off the terrace. 5 of the lowest paths were then tried in DFT. The record gives the lowest, preferring those without side reactions. Each saddle has a negative curvature in DFT, and was followed down on both sides. A lower path, or another reaction altogether, may exist. Beside those counts, a second search from 24 new starts, with another learned potential, offered DFT two further paths. Lastly, a learned potential tried 184 hops, turns and uptakes, in search of a lower route, with any minima that the terrace's symmetry or an exchange of like atoms relates taken as one. That gave none.", "zero_point_terms": "They are harmonic, from the vibrations of 8 atoms at and around the reacting bonds, with all the others held.", "warnings": "The optimiser's points go through the program's interface for dynamics, which can warn of a trajectory's energy whenever the search jumps to an unrelated structure. A real change of electronic state at a given structure shows against its single point, and is then listed as a doubt."}, "known_errors": ["This sort of step hasn't been checked against measurements. In a related check of 14 measured bonds of H, O, Cl and I atoms to metals, r²SCAN+rVV10 overbound by a mean 12% (28% in the four with a halogen), where RPBE erred by 5%.", "In 25 such steps whose site and path were searched again, from other seeds and harder, the barrier moved by a mean 0.09 eV (16%). It fell by 0.1 to 0.2 eV in four, and rose by 0.1 to 0.5 eV in six. ", "Energies are electronic ones, extrapolated to no smearing, with no zero-point, thermal or entropy terms and no spin–orbit coupling. They hold for this slab and coverage, and the slab's size wasn't varied for this case.", "The adatom stands for one that a step edge, an ion or earlier etching has supplied, and the cost of making it isn't included. Real metals often etch through a thicker reacted layer, or as dimers and trimers, which weren't calculated."], "doubts": ["The leaving molecule has an open shell, for which semilocal DFT without spin–orbit coupling is less sure. That bears only on the energies to the gas."], "reacting_bonds": {"mechanism_searched": "The adatom binds one more F, which may also stay bound to the terrace. The path ends at the adsorbed ReF, if that has a minimum, and the desorption is then given only as an energy.", "bonds_to_form": ["Re65–F66"], "bonds_free_to_break_or_stay": ["Re51–F66", "Re63–F66", "Re52–F66"]}, "outcome": "Three saddles were found on the path. The step's largest rise is from the path's end to the products apart. The barrier counts from before a move of 1.8 Å to the path's start, whose own saddle wasn't located. At the path's end the new ligand is clear of the terrace.", "values": [{"quantity": "barrier", "definition": "The energy of saddle 3 less that of the surface before the step. It's the path's largest rise from a minimum to a later saddle. The path itself starts 0.13 eV above the latter, and no barrier between those two was calculated.", "eV": {"r²SCAN+rVV10": 0.44, "rev-vdW-DF2": 0.3, "RPBE": 0.2}, "agreement": "The slab's 2 methods with dispersion span 0.14 eV, or 32% of r²SCAN+rVV10's value.", "zero_point_term_to_add_eV": {"r²SCAN+rVV10": -0.01}}, {"quantity": "reverse barrier", "definition": "The energy of saddle 3 less that of the path's end. It's the largest such rise on the way back from the path's end, from a minimum that has the new bond, and before any clearly lower one that lacks it.", "eV": {"r²SCAN+rVV10": 1.41, "rev-vdW-DF2": 1.35, "RPBE": 1.54}, "agreement": "The slab's 2 methods with dispersion span 0.06 eV, or 4% of r²SCAN+rVV10's value.", "zero_point_term_to_add_eV": {"r²SCAN+rVV10": -0.02}}, {"quantity": "largest rise", "definition": "Each method's own largest rise from one state to a later one, between the reactants and the products, among the states that it calculated. In r²SCAN+rVV10 it's from the path's end to the products apart.", "eV": {"r²SCAN+rVV10": 7.14, "rev-vdW-DF2": 7.38, "RPBE": 6.44}, "agreement": "The slab's 2 methods with dispersion span 0.24 eV, or 3% of r²SCAN+rVV10's value.", "zero_point_term_to_add_eV": {"r²SCAN+rVV10": -0.04}}, {"quantity": "reaction energy", "definition": "The energy of the products apart less that of the surface before the step. It's negative where the step releases energy. The surface after was relaxed from this path's end, and may not be in its lowest form.", "eV": {"r²SCAN+rVV10": 6.16, "rev-vdW-DF2": 6.33, "RPBE": 5.11}, "agreement": "The slab's 2 methods with dispersion agree on the sign, and span 0.17 eV, or 3% of r²SCAN+rVV10's value. RPBE, without dispersion, has the same sign as r²SCAN+rVV10.", "zero_point_term_to_add_eV": {"r²SCAN+rVV10": -0.04}}, {"quantity": "reaction energy before anything leaves", "definition": "The energy of the path's end less that of the surface before the step. The path's end may not be the adsorbed product's lowest form.", "eV": {"r²SCAN+rVV10": -0.98, "rev-vdW-DF2": -1.04, "RPBE": -1.33}, "agreement": "The slab's 2 methods with dispersion agree on the sign, and span 0.06 eV, or 6% of r²SCAN+rVV10's value. RPBE, without dispersion, has the same sign as r²SCAN+rVV10.", "zero_point_term_to_add_eV": {"r²SCAN+rVV10": 0.0}}, {"quantity": "desorption energy of what leaves", "definition": "The energy of the products apart less that of the path's end. It includes the surface's relaxation afterwards, and no barrier to it was searched for. The path's end may not be the adsorbed product's lowest form.", "eV": {"r²SCAN+rVV10": 7.14, "rev-vdW-DF2": 7.38, "RPBE": 6.44}, "agreement": "The slab's 2 methods with dispersion agree on the sign, and span 0.24 eV, or 3% of r²SCAN+rVV10's value. RPBE, without dispersion, has the same sign as r²SCAN+rVV10.", "zero_point_term_to_add_eV": {"r²SCAN+rVV10": -0.04}}], "rate_constants": {"about": "log₁₀ of rates in s⁻¹ over one saddle at one site, by harmonic transition-state theory. Each takes its method's energies, and r²SCAN+rVV10's quantum vibrations of the atoms that the zero-point terms cover, with those under 50 cm⁻¹ raised to that. The spread is that of the methods with dispersion. It isn't the whole error, since tunnelling, other paths, anharmonic motion and the other atoms' entropy are left out. None is given where a barrier is too low for the theory, or from a molecule that the method binds by under 3kT. They haven't been checked against measurements, and aren't rates of growth or etching.", "tables": [{"of": "From the surface before the step over saddle 3. The products lie above this saddle, so the whole step can be far slower.", "rates": [{"celsius": 25, "log10_per_second": {"r²SCAN+rVV10": 5.3, "rev-vdW-DF2": 7.6, "RPBE": 9.3}, "spread_in_decades": 2.3}, {"celsius": 250, "log10_per_second": {"r²SCAN+rVV10": 8.5, "rev-vdW-DF2": 9.8, "RPBE": 10.8}, "spread_in_decades": 1.3}, {"celsius": 600, "log10_per_second": {"r²SCAN+rVV10": 10.2, "rev-vdW-DF2": 11.0, "RPBE": 11.5}, "spread_in_decades": 0.8}]}, {"of": "Backwards from the path's end over saddle 3.", "rates": [{"celsius": 25, "log10_per_second": {"r²SCAN+rVV10": -11.5, "rev-vdW-DF2": -10.4, "RPBE": -13.6}, "spread_in_decades": 1.1}, {"celsius": 250, "log10_per_second": {"r²SCAN+rVV10": -1.3, "rev-vdW-DF2": -0.7, "RPBE": -2.5}, "spread_in_decades": 0.6}, {"celsius": 600, "log10_per_second": {"r²SCAN+rVV10": 4.1, "rev-vdW-DF2": 4.5, "RPBE": 3.4}, "spread_in_decades": 0.4}]}]}, "notes": ["A separate search found no form of the adsorbed product that lies more than 0.05 eV below the path's end in r²SCAN+rVV10."], "states": {"about": "All of these are r²SCAN+rVV10's, unless a key names another method. An atom's number is its place in the cell, and a bonded neighbour is any atom within about 1.3 times the sum of the covalent radii, which at a saddle can be a mere contact. Energies count from the surface before the step, with any arriving gas far away. An imaginary wavenumber is from DFT's curvature along a direction that the optimiser's model gave, so its size is a lower limit. Atoms' moments are Hirshfeld's. Where a molecule has no bound empty level, its LUMO is a state of its box. A d band's centre is taken from 10 eV below the Fermi level to 5 eV above. The dipole is the whole cell's, and is positive where its positive end is on top.", "in_order": [{"state": "the surface before the step", "is": "a minimum", "energy_eV": 0.0, "lengths_Å": {"Re65–F66": 5.51, "Re51–F66": 2.22, "Re63–F66": 2.22, "Re52–F66": 2.22}, "bonded_neighbours_Å": {"Re51": "F66 2.22, 9 Re at 2.62 to 2.84", "Re52": "F66 2.22, 9 Re at 2.63 to 2.84", "Re63": "F66 2.22, 9 Re at 2.62 to 2.84", "Re65": "Re60 2.39, Re55 2.40, Re59 2.40", "F66": "Re52 2.22, Re51 2.22, Re63 2.22"}, "bader_charges_e": {"Re51": 0.11, "Re52": 0.1, "Re63": 0.11, "Re65": -0.19, "F66": -0.7}, "work_function_eV": 4.57, "d_band_centres_from_the_fermi_level_eV": {"Re51": -0.77, "Re52": -0.73, "Re63": -0.77, "Re65": -0.82}, "dipole_e_Å": 0.43}, {"state": "the path's start", "is": "a minimum", "energy_eV": 0.13, "lengths_Å": {"Re65–F66": 5.76, "Re51–F66": 3.6, "Re63–F66": 3.61, "Re52–F66": 1.89}}, {"state": "saddle 1", "is": "a saddle", "energy_eV": 0.29, "lengths_Å": {"Re65–F66": 4.79, "Re51–F66": 3.18, "Re63–F66": 3.92, "Re52–F66": 2.0}, "angles_deg": {"Re51–F66–Re65": 67, "Re63–F66–Re65": 110, "Re52–F66–Re65": 117}, "imaginary_wavenumber_per_cm": 109, "bonded_neighbours_Å": {"Re51": "9 Re at 2.57 to 2.79", "Re52": "F66 2.00, 9 Re at 2.69 to 2.84", "Re63": "9 Re at 2.59 to 2.77", "Re65": "Re60 2.39, Re59 2.40, Re55 2.40", "F66": "Re52 2.00"}, "bader_charges_e": {"Re51": -0.03, "Re52": 0.25, "Re63": -0.06, "Re65": -0.18, "F66": -0.69}, "work_function_eV": 4.69, "dipole_e_Å": 0.36}, {"state": "intermediate 1", "is": "a minimum", "energy_eV": -0.01, "lengths_Å": {"Re65–F66": 4.8, "Re51–F66": 3.54, "Re63–F66": 4.46, "Re52–F66": 2.21}, "other_bonds_since_the_reactants": "Re53–F66 and Re56–F66 formed"}, {"state": "saddle 2", "is": "a saddle", "energy_eV": 0.4, "lengths_Å": {"Re65–F66": 3.98, "Re51–F66": 3.37, "Re63–F66": 4.68, "Re52–F66": 2.8}, "angles_deg": {"Re51–F66–Re65": 77, "Re63–F66–Re65": 111, "Re52–F66–Re65": 124}, "imaginary_wavenumber_per_cm": 102, "bonded_neighbours_Å": {"Re51": "9 Re at 2.59 to 2.79", "Re52": "9 Re at 2.60 to 2.81", "Re63": "9 Re at 2.61 to 2.76", "Re65": "Re59 2.39, Re55 2.40, Re60 2.40", "F66": "Re56 1.97"}, "bader_charges_e": {"Re51": -0.04, "Re52": 0.01, "Re63": -0.06, "Re65": -0.16, "F66": -0.68}, "work_function_eV": 4.71, "dipole_e_Å": 0.34, "other_bonds_since_the_reactants": "Re56–F66 formed"}, {"state": "intermediate 2", "is": "a minimum", "energy_eV": 0.36, "lengths_Å": {"Re65–F66": 3.4, "Re51–F66": 3.55, "Re63–F66": 5.13, "Re52–F66": 3.38}, "other_bonds_since_the_reactants": "Re56–F66 formed"}, {"state": "saddle 3", "is": "a saddle", "energy_eV": 0.44, "lengths_Å": {"Re65–F66": 2.58, "Re51–F66": 3.58, "Re63–F66": 5.4, "Re52–F66": 3.73}, "angles_deg": {"Re51–F66–Re65": 88, "Re63–F66–Re65": 114, "Re52–F66–Re65": 126}, "imaginary_wavenumber_per_cm": 69, "bonded_neighbours_Å": {"Re51": "9 Re at 2.61 to 2.79", "Re52": "9 Re at 2.61 to 2.76", "Re63": "9 Re at 2.62 to 2.76", "Re65": "Re55 2.36, Re60 2.36, Re59 2.50, Re56 3.20", "F66": "Re56 2.02"}, "bader_charges_e": {"Re51": -0.04, "Re52": -0.05, "Re63": -0.07, "Re65": -0.01, "F66": -0.71}, "work_function_eV": 4.88, "dipole_e_Å": 0.24, "other_bonds_since_the_reactants": "Re56–F66 formed"}, {"state": "the path's end", "is": "a minimum", "energy_eV": -0.98, "lengths_Å": {"Re65–F66": 1.88, "Re51–F66": 5.65, "Re63–F66": 5.68, "Re52–F66": 6.83}, "bonded_neighbours_Å": {"Re51": "9 Re at 2.61 to 2.77", "Re52": "9 Re at 2.62 to 2.77", "Re63": "9 Re at 2.61 to 2.77", "Re65": "F66 1.88, Re60 2.43, Re55 2.43, Re59 2.43", "F66": "Re65 1.88"}, "bader_charges_e": {"Re51": -0.07, "Re52": -0.07, "Re63": -0.07, "Re65": 0.45, "F66": -0.64}, "work_function_eV": 5.53, "dipole_e_Å": -0.13}, {"state": "the surface after the step", "is": "a minimum", "bonded_neighbours_Å": {"Re51": "9 Re at 2.63 to 2.75", "Re52": "9 Re at 2.63 to 2.75", "Re63": "9 Re at 2.63 to 2.75"}, "bader_charges_e": {"Re51": -0.08, "Re52": -0.08, "Re63": -0.08}, "work_function_eV": 5.12, "dipole_e_Å": 0.11}, {"state": "the leaving gas", "is": "a molecule of ReF", "lengths_Å": {"Re65–F66": 1.98}, "bonded_neighbours_Å": {"Re65": "F66 1.98", "F66": "Re65 1.98"}, "bader_charges_e": {"Re65": 0.71, "F66": -0.71}, "moments_muB": {"molecule": 6.0, "Re65": 5.75, "F66": 0.25}, "homo_lumo_gap_eV": {"r²SCAN+rVV10": 1.6}}]}, "structures": {"about": "Positions in Å of the reacting groups and the atoms that hold them, with the vacuum along +z. The minima and saddles are r²SCAN+rVV10's. The slab is periodic in its plane, so two bonded atoms may be printed a cell apart.", "the path's start": "Re51 -1.39 5.56 12.57; Re52 -2.75 7.93 12.94; Re55 1.30 5.53 12.71; Re56 0.01 7.95 12.56; Re59 4.20 5.53 12.71; Re60 2.75 8.00 12.73; Re63 6.89 5.56 12.57; Re65 2.75 6.34 14.45; F66 -2.74 8.02 14.83", "saddle 1": "Re51 -1.37 5.52 12.57; Re52 -2.77 7.90 12.80; Re55 1.32 5.53 12.72; Re56 0.00 7.95 12.59; Re59 4.20 5.53 12.71; Re60 2.74 8.01 12.72; Re63 6.90 5.57 12.58; Re65 2.77 6.35 14.44; F66 -1.72 8.03 14.49", "saddle 2": "Re51 -1.41 5.54 12.58; Re52 -2.77 7.95 12.61; Re55 1.30 5.54 12.69; Re56 0.03 7.91 12.80; Re59 4.18 5.53 12.71; Re60 2.72 8.01 12.70; Re63 6.89 5.56 12.59; Re65 2.74 6.36 14.43; F66 -0.79 8.19 14.57", "saddle 3": "Re51 -1.41 5.56 12.59; Re52 -2.75 7.94 12.61; Re55 1.28 5.43 12.62; Re56 -0.01 7.95 12.84; Re59 4.11 5.57 12.77; Re60 2.82 8.10 12.62; Re63 6.87 5.57 12.61; Re65 2.43 6.54 14.34; F66 0.24 7.81 14.84", "the path's end": "Re51 -1.40 5.56 12.60; Re52 -2.75 7.95 12.61; Re55 1.32 5.53 12.72; Re56 0.02 7.93 12.59; Re59 4.19 5.53 12.72; Re60 2.75 8.01 12.72; Re63 6.90 5.56 12.60; Re65 2.75 6.36 14.50; F66 2.73 6.37 16.37"}, "run_times": ["search for an adatom's site with the learned potential PET-MAD and D3(BJ), 2 runs (66 atoms): 454 to 618 s each on 16 vCPUs (AMD EPYC).", "r²SCAN+rVV10 relaxation, with the learned potential PET-MAD choosing the steps, 8 runs (64 to 66 atoms): 140 to 1,106 s each on 16 vCPUs (AMD EPYC, AMD EPYC 9755, Intel Xeon, Intel Xeon 6975P-C).", "r²SCAN+rVV10 single point, with a search for lower electronic states, 15 runs (64 to 66 atoms): 483 to 2,193 s each on 16 vCPUs (AMD EPYC, Intel Xeon, Intel Xeon 6975P-C).", "r²SCAN+rVV10 relaxations of a molecule in the DFT code, from several shapes and spins (2 atoms): 678 s on 8 vCPUs (AMD EPYC).", "search for the step's paths with the learned potential PET-MAD and D3(BJ) (66 atoms): 1,456 s on 16 vCPUs (AMD EPYC).", "starts for a second search with the learned potential PET-MAD and D3(BJ) (66 atoms): 312 s on 8 vCPUs (AMD EPYC).", "searches for saddles and their ends with a learned potential, and not DFT, 6 runs (66 atoms): 14 to 53 s each on one shared H100.", "single points on a second search's paths with the learned potential PET-MAD and D3(BJ) (66 atoms): 36 s on 4 vCPUs (Intel Xeon).", "r²SCAN+rVV10 search for saddles and their ends in the DFT code, with the learned potential PET-MAD choosing the steps (66 atoms): 5,357 s on 16 vCPUs (AMD EPYC).", "r²SCAN+rVV10 relaxation of a molecule in the DFT code, with the learned potential PET-MAD choosing the steps, 2 runs (2 atoms): 146 to 245 s each on 8 vCPUs (Intel Xeon).", "r²SCAN+rVV10 single point of a molecule in the DFT code, with a search for lower electronic states, 2 runs (2 atoms): 40 to 286 s each on 8 vCPUs (Intel Xeon).", "rev-vdW-DF2 single point of a molecule in the DFT code, with a search for lower electronic states (2 atoms): 39 s on 8 vCPUs (Intel Xeon).", "RPBE single point of a molecule in the DFT code, with a search for lower electronic states (2 atoms): 58 s on 8 vCPUs (Intel Xeon).", "rev-vdW-DF2 single point, with a search for lower electronic states, 2 runs (66 atoms): 260 to 269 s each on 16 vCPUs (AMD EPYC).", "RPBE single point, with a search for lower electronic states, 2 runs (66 atoms): 416 to 504 s each on 16 vCPUs (Intel Xeon).", "rev-vdW-DF2 single points on 5 structures in the DFT code, with a search for lower electronic states (66 atoms): 2,028 s on 16 vCPUs (Intel Xeon).", "RPBE single points on 5 structures in the DFT code, with a search for lower electronic states (66 atoms): 2,897 s on 16 vCPUs (Intel Xeon).", "r²SCAN+rVV10 force constants by finite differences in the DFT code, 6 runs (64 to 66 atoms): 1,132 to 4,108 s each on 16 vCPUs (AMD EPYC, Intel Xeon).", "r²SCAN+rVV10 force constants by finite differences in the DFT code (2 atoms): 129 s on 8 vCPUs (Intel Xeon).", "relaxations with a learned potential, and not DFT (66 atoms): 1 s on one shared H100."]}